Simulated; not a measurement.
{"formula": "Zr5InBi3", "space_group": "P6_3/mcm", "property": "optical response and colour of a metal", "method": {"name": "r²SCAN", "program": "dft", "known_error": "In our tests on 21 metals, its reflectance near 633 nm missed the measured one by 4 percentage points in the median, but by 19 to 28 in copper, TiN and AuAl₂, and in an earlier test by 38 in VN."}, "notes": ["The spectrum is that of independent particles, without local fields or spin–orbit coupling. The free electrons' damping isn't calculated, but taken as 0.1 eV. The transitions between bands are smeared by 0.1 eV, and their lifetimes, which would smooth peaks and dips, are left out.", "A reflectance is a flat surface's at normal incidence, and the colour is that of its mirror reflection in daylight. They and ε are means over polarisations. The film is free-standing and has that mean ε, and the sunlight is AM1.5G. The sphere is far smaller than the wavelength, and a value for a range is a mean over photon energy.", "The lowest plasmon is taken as the first energy at which ε₁ rises through zero with an ε₂ under 2, or under 5 if that zero is sharp. The strongest peak of energy loss can lie far higher. Over 8 eV ε₁ often grazes zero, so the plasmon can be many eV wide, and another zero could have counted. Its energy hasn't been tested against measurement."], "structure": {"cell": {"a": 8.961, "c": 5.986}, "sites": [["Zr", "4d", "1/3", "2/3", 0], ["Zr", "6g", 0.2791, 0, 0.25], ["In", "2b", 0, 0, 0], ["Bi", "6g", 0.6156, 0, 0.25]], "relaxed_in": "r²SCAN", "starting_structure": "a calculated one from the Open Quantum Materials Database"}, "values": {"unscreened_plasma_energy_of_free_electrons_eV": 2.23, "least_unscreened_plasma_energy_over_polarisations_eV": 2.16, "polarisation_of_plasmon_and_onset": "none, as they are those of the mean ε", "lowest_plasmon_eV": 16.37, "interband_onset_eV": null, "reflectance_percent": {"450 nm": 47, "550 nm": 49, "633 nm": 56, "650 nm": 57}, "permittivity_at_633_nm": {"ε1": -1.8, "ε2": 20}, "interband_ε2": {"0.5 eV": 65, "0.75 eV": 54, "1 eV": 41, "1.25 eV": 31, "1.5 eV": 27, "2 eV": 19, "3 eV": 13, "5 eV": 14}, "plasmonic_quality_−ε1/ε2_at_633_nm": 0.09, "colour_CIELAB": {"L*": 76, "a*": 4, "b*": 4, "C*": 6}, "sunlight_absorbed_by_an_opaque_piece_percent": 44, "daylight_through_a_10_nm_film_percent": 27, "width_of_hyperbolic_range_eV": 0.0, "absorption_of_a_small_sphere_in_water_um2_per_um3": {"400 to 700 nm": 15, "700 to 1350 nm": 4.8}, "mean_interband_ε2_from_800_to_2500_nm": 42}, "ground_state": {"method": "r²SCAN", "program": "dft", "energy_above_hull_meV_per_atom": 0, "magnetic_order": "none"}, "notes_on_the_results": {"notes": ["The free electrons' plasma energy is 2.23 eV (2.2 across c and 2.4 along c). The mean ε₁ first rises through zero at 0.42 eV, but with an ε₂ of 78 that is too damped to count as a plasmon. The lowest zero that is sharp, or has little loss, is the plasmon at 16.37 eV.", "Up to 8 eV, the mean ε₂ of the transitions between bands has a local peak of 15 at 4.6 eV. It is already over 1 at 0.3 eV, the lowest energy that is looked at, so no onset is given. A clear window, in which it stays under 1 just above the plasmon, is looked for only where the plasmon lies under 5 eV.", "At 633 nm, depending on the polarisation, it reflects 55% across c and 58% along c, a contrast of 3 points.", "The absorption of a small sphere of it in water has no strong, clear peak between 0.5 and 5 eV, but rises to 38 μm² per μm³ by 5 eV. The sphere's plasmon needs ε₁ near −3.5 and a small ε₂.", "From 1.02 eV to 1.95 eV, ε₁ is negative for one polarisation and positive for another, and that is the widest of several such stretches. But to count as hyperbolic it has to be larger in size than ε₂ in both, and no such range is 0.05 eV wide. Within that stretch it comes nearest at 1.72 eV, where ε is 4.9 + 23i across c and −5.9 + 25i along c.", "The remaining notes are on the crystal's structure and ground state.", "Spin–orbit coupling takes the ground state's density of states at the Fermi level from 0.41 to 0.31 per eV per atom."]}, "run_times": {"this_property": ["r²SCAN single point with independent-particle optics (18 atoms, 200 k-points, 286 bands, k·p interpolation between the k-points): 4.0 min on 4 vCPUs (AMD EPYC)."]}}